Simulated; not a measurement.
{"formula": "P", "space_group": "Imma", "property": "band gap", "method": {"name": "HSE06, without phonons or spin–orbit coupling", "program": "dft", "known_error": "In our tests HSE06 closed several narrow gaps, of up to 0.3 eV, and an optical one of 0.75 eV. A zero can also be false where the real crystal has a lower symmetry."}, "caution": "The crystal's structure or ground state is in some doubt; see the notes after the results.", "structure": {"cell": {"a": 3.4, "b": 5.05, "c": 3.734}, "sites": [["P", "4e", 0, 0.25, 0.0524]], "relaxed_in": "r²SCAN", "starting_structure": "a calculated one from the Open Quantum Materials Database"}, "values": {"band_gap_eV": 0.0}, "measured": ["Measured on P (orthorhombic black phosphorus, Cmce): band gap 0.28 eV (powder, diffuse reflectance infrared spectroscopy).", "Measured on P (black phosphorus (orthorhombic), Cmce): band gap 0.33 eV (4.4 K, scanning tunneling spectroscopy).", "Measured on P (bulk phosphorene (black phosphorus)): band gap 0.3 eV (298 K, bulk)."], "ground_state": {"method": "r²SCAN", "program": "dft", "energy_above_hull_meV_per_atom": 116, "band_gap_eV": 0.0, "magnetic_order": "none"}, "notes_on_the_results": {"notes": ["The remaining notes are on the crystal's structure and ground state.", "The crystal lies 116 meV per atom above another structure of this formula, in space group P2/c, whose strongest bonds, judged by their lengths, form layers."]}, "run_times": {"this_property": ["HSE06 single point with band energies (2 atoms, 8×8×8 k-mesh, bands at 8 k-points): 10 s on 16 vCPUs (Intel Xeon)."]}}